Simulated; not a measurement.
{"formula": "NiPtTeO6", "space_group": "P4_2nm", "property": "magnetic ordering temperature, exchange couplings and magnons", "method": {"name": "r²SCAN+U (U = 2.4 eV on Ni) fit to collinear orders' energies, with a classical Monte Carlo", "program": "The DFT code and UppASD 6.0.2", "known_error": "On oxides and fluorides with a U it was mostly too low, and came within a quarter of the measured ordering temperature for 7 of 9 in our first test but only 1 of 11 in a second, where it gave 0.1 to 2 times the measured one, and it was far too high for a ferromagnetic iodide."}, "notes": ["These values belong to the calculated collinear order, which may well not be the real one, and another order would have others.", "The couplings are from the energies of collinear orders, with the relaxed crystal held. 14 runs were made, in cells of up to 36 atoms. The k-meshes have 24 to 75 points.", "The model leaves out anisotropy, which can hold a collinear order against a small gain.", "The Curie–Weiss temperature is much rougher than an ordering temperature, and can have the wrong sign where couplings compete.", "A coupling's neighbours are the number of such pairs that an atom of its first site has, on average.", "With the same couplings, quantum spins S would have mean-field and Curie–Weiss temperatures (S + 1)/S times as large as these classical ones.", "With a U the couplings and magnons may still be too strong. Classical spins order too low, which can hide that in the temperature.", "The values leave out spin–orbit coupling.", "The remaining notes are on the crystal's structure and ground state.", "In our tests on oxides of divalent Mn or Ni, the gap in r²SCAN with a U was mostly too narrow, by up to 1.8 eV.", "r²SCAN+U can choose the wrong magnetic order, or give one to a crystal that really has none."], "caution": "Some of these results are doubtful; see the notes after them.", "values": {"neel_temperature_K": null, "mean_field_temperature_K": null, "curie_weiss_temperature_K": -59, "model_keeps_the_order": false, "magnon_bandwidth_meV": null, "mean_spins_with_what_they_induce_μB": {"Ni": 2.0}, "chief_couplings": [{"pair": "Ni–Ni", "distance_Å": 4.59, "neighbours": 4, "spins": "half opposed", "J_meV": -0.91}, {"pair": "Ni–Ni", "distance_Å": 5.65, "neighbours": 4, "spins": "half opposed", "J_meV": -0.82}, {"pair": "Ni–Ni", "distance_Å": 5.65, "neighbours": 4, "spins": "half opposed", "J_meV": -0.43}, {"pair": "Ni–Ni", "distance_Å": 6.49, "neighbours": 2, "spins": "opposed", "J_meV": -3.3}]}, "structure": {"cell": {"a": 4.589, "c": 9.258}, "sites": [["Ni", "2a", 0, 0, 0], ["Pt", "2a", 0, 0, 0.3331], ["Te", "2a", 0, 0, 0.6684], ["O", "4c", 0.1898, 0.1898, 0.5045], ["O", "4c", 0.192, 0.192, 0.8293], ["O", "4c", 0.1992, 0.1992, 0.1665]], "relaxed_in": "r²SCAN+U (U = 2.4 eV on Ni)", "starting_structure": "a calculated one from the Alexandria database"}, "ground_state": {"method": "r²SCAN+U", "program": "dft", "energy_above_hull_meV_per_atom": 0, "magnetic_order": "antiferromagnetic"}, "notes_on_the_results": {"notes": ["They are fitted to E = −Σ J e·e over pairs of unit vectors, so a positive J favours parallel spins. There are 5 couplings, out to 9.3 Å, which take in those of longer bonds. Of the couplings, 1 is too small to tell from none, and taken as none. The fit has no separate term for 4 bonds within that reach, the shortest at 6.49 Å, so their couplings are either missing or taken in by others. The fit misses the energies by 0.03 meV per spin, where those energies span 11 meV per spin.", "All of one atom's couplings add up to: Ni +6.60 meV. In such a sum each counts as positive where it favours this order. In the model, parallel spins lie 11 meV per spin above this order, with the structure held.", "Cooled in UppASD, the model ends in a spiral or canted state, 0.26 meV per spin below this order. That gain is 7.4% of the cooled state's energy. In that state the Ni–Ni pairs at 5.65 Å that are parallel in this order have a mean cosine of −0.11, and the Ni–Ni pairs at 5.65 Å that are opposed in this order have a mean cosine of −0.11.", "In a classical Monte Carlo (UppASD) the cooled state orders at 6.2 K, against 27 K in mean field. Since that state isn't the collinear order that was calculated, neither of its temperatures is given as a value."]}, "run_times": {"this_property": ["r²SCAN+U single point, 5 runs (36 atoms, spin-polarised): from 18 s (24 k-points) to 21 s (32 k-points) on 16 vCPUs (AMD EPYC), summing to 96 s.", "r²SCAN+U single point, 9 runs (spin-polarised): from 19 s (18 atoms, 75 k-points) to 45 s (36 atoms, 24 k-points) on 4 vCPUs (AMD EPYC), summing to 5.8 min.", "UppASD, classical Heisenberg Monte Carlo temperature scan with the model's ground state (4 spins and 28 couplings per cell, supercells of some thousands of spins): 56 s on 16 vCPUs (Intel Xeon).", "Together these used 64 vCPU-minutes."]}}